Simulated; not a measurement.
{"formula": "TiCoNiPt", "space_group": "Pmmm", "property": "magnetocrystalline anisotropy and orbital moments", "method": {"name": "r²SCAN with spin–orbit coupling, in the projected form, by second variation, summed by tetrahedra", "program": "dft", "known_error": "On 20 ferromagnetic metals in our tests, given their measured structures and orders, it had the measured easy direction for 16 and the anisotropy constant within a factor of two for 10, but another order can reverse its sign. r²SCAN has no unique form for spins that can tilt. On 60 random magnets with small cells, in the DFT code but with smearing, older PAW data and coarser k-meshes, the spin–orbit part in its multicollinear form, which we trust less, differed from the projected form's by a median of 21%, and had the other sign for 6. In the projected form, second variation came within 10% of self-consistent runs for 56 of the 58 of those that had both."}, "notes": ["The anisotropy field is 2K/M, the magnetic hardness is √(K/μ₀M²), and the bound on the energy product is for a coercivity as large as that field.", "With so heavy an element, second variation can be a third off a self-consistent result.", "The anisotropy is for 0 K, and includes the dipolar energy. We haven't tested the orbital moments against measurements.", "The remaining notes are on the crystal's structure and ground state.", "r²SCAN puts the magnetic metals Cr, Fe and Co too low in energy beside many of their compounds, so one that has been made can seem unstable, most of all where that element is among its competing phases.", "r²SCAN can give a metal moments that are too large, or that the real one lacks, and can choose the wrong order."], "values": {"anisotropy_constant_MJ_per_m3": 1.65, "anisotropy_energy_meV_per_magnetic_atom": 0.52, "easy_axis": "c", "hard_axis": "a", "direction_is_clear_of_the_k_point_error": true, "anisotropy_field_T": 21, "magnetic_hardness_parameter": 7.12, "bound_on_the_energy_product_kJ_per_m3": 8, "spin_magnetisation_T": 0.2, "orbital_moments_μB": {"spins along c": {"Ti": -0.013, "Co": 0.058, "Ni": -0.004, "Pt": 0.033}, "spins along b": {"Ti": -0.007, "Co": 0.025, "Ni": 0.008, "Pt": 0.026}}}, "structure": {"cell": {"a": 3.664, "b": 3.669, "c": 3.782}, "sites": [["Ti", "1a", 0, 0, 0], ["Co", "1f", 0.5, 0.5, 0], ["Ni", "1d", 0.5, 0, 0.5], ["Pt", "1g", 0, 0.5, 0.5]], "relaxed_in": "r²SCAN", "starting_structure": "a calculated one from the Alexandria database"}, "ground_state": {"method": "r²SCAN", "program": "dft", "energy_above_hull_meV_per_atom": 12, "magnetic_order": "ferromagnetic"}, "notes_on_the_results": {"notes": ["Spin–orbit coupling is added to the collinear state by second variation. In r²SCAN the spin moments within atomic spheres are Ti −0.41, Co 1.25, Ni 0.27, Pt 0.08 μB. The magnetic atoms are taken to be those of Co.", "The easiest direction is c. Spins along b cost 0.52 meV per magnetic atom more, and along a, the hardest, 0.92. The barrier between the first two is K = 1.65 MJ/m³, to within about 0.05 from the k-points and how they are summed.", "In meV per magnetic atom, the energy along b less that along c is made of +0.54 from spin–orbit coupling in second variation with smearing, −0.03 from removing the smearing and +0.01 from the dipolar fields between the atoms (without a sample's shape). Half the change in each element's spin–orbit energy is Ti +0.00, Co +0.13, Ni −0.09, Pt +0.51. That splits what two elements cause together equally between them, and would add up to the first part if second order were exact.", "Orbital moments are means over a site's atoms, projected on orthogonalised (Löwdin) atomic orbitals, in second variation, and positive where parallel to the atom's spin.", "The dipolar part is summed over the spin density of the run without spin–orbit coupling. It leaves out each atom's field on itself, taking an atom to be all the points that lie nearest to it.", "In its projected form, r²SCAN sees the spin density only along the direction that is being tested, so a tilt of the spins away from that direction has no exchange field.", "The finest k-mesh has 18,522 points. The directions' energies are summed on it by tetrahedra, which have no smearing but converge more slowly with the k-mesh. The density, the spin and orbital moments and the elements' shares have a Gaussian smearing of 0.1 eV. The PAW data and the cutoff, of 627 eV, are the defaults of the DFT code."]}, "run_times": {"this_property": ["r²SCAN single point (4 atoms, 686 k-points, spin-polarised): 30 s on 4 vCPUs (Intel Xeon).", "NumPy and SciPy, dipolar sum over the spin density: 3 s on 4 vCPUs (Intel Xeon).", "r²SCAN single point with force-theorem magnetic anisotropy, continued from the converged state, 2 runs (4 atoms, 686 k-points, spin-polarised): 3.8 min (5,488-point k-mesh for the non-self-consistent bands) and 8.5 min (18,522-point k-mesh for the non-self-consistent bands) on 4 vCPUs (Intel Xeon).", "Together these used 51 vCPU-minutes."]}}